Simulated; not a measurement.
{"formula": "Ag2BeSnSe4", "space_group": "I-4", "property": "doping limits", "method": {"name": "r²SCAN+rVV10 supercells of the charged native defects, at one k-point, corrected for their size, and set against HSE06's band edges", "program": "VASP 6.6.1, with our DFT code for the band edges and the permittivity, and pydefect 0.10.1 for the correction", "known_error": "Where two crystals' limits differed by 0.75 eV or more, the one with the lower value had reached the higher measured carrier density in 26 of 26 p-type pairs, mostly against three oxides, and 36 of 47 n-type ones, and in wide gaps the limits can be too hopeful by 0.7 eV or more."}, "notes": ["A limit is the Fermi level at which the first of these native defects costs nothing, and says nothing of whether a dopant dissolves or is shallow.", "The remaining notes are on the crystal's structure and ground state.", "r²SCAN+rVV10 puts Cu's and Ag's filled d levels too high, so such a compound's gap is typically 0.6 to 1.1 eV too narrow, and can close."], "caution": "Some of these results are doubtful; see the notes after them.", "values": {"host_band_gap_eV": 1.43, "p_type_limit_above_valence_band_eV": 0.05, "n_type_limit_below_conduction_band_eV": 0.39, "growth_for_these_limits": "the best for each doping"}, "structure": {"cell": {"a": 5.965, "c": 10.844}, "sites": [["Ag", "2a", 0, 0, 0], ["Ag", "2c", 0, 0.5, 0.25], ["Be", "2b", 0, 0, 0.5], ["Sn", "2d", 0, 0.5, 0.75], ["Se", "8g", 0.2159, 0.227, 0.6127]], "relaxed_in": "r²SCAN+rVV10", "starting_structure": "a calculated one from the Alexandria database"}, "ground_state": {"method": "r²SCAN+rVV10", "program": "our DFT code", "energy_above_hull_meV_per_atom": 15, "magnetic_order": "none"}, "notes_on_the_results": {"notes": ["The limits are from vacancies of Ag, Be, Sn and Se; interstitial Ag, Be, Sn and Se; the antisites Se on Ag, Se on Be, Se on Sn, Ag on Se, Be on Se, Be on Ag, Sn on Ag, Sn on Be, Ag on Sn, Be on Sn and Sn on Se. Net charges are in brackets, with any spin. With its electrons paired, each is taken at its usual charges, or, if it has none, at growing charges of both signs, up to one that is too great for it, and beyond 4 only as far as its ions' full charges lead. Unpaired electrons are tried where one of those states has a level for them. A listed state needn't be the defect's stable one anywhere in the gap, and at a high charge may include carriers that the host traps beside it. The supercell has 48 atoms, and its images lie 10.9 Å apart. There, at one mean-value k-point, away from Γ, VASP relaxed 73 defect structures with PBEsol, and then, with r²SCAN+rVV10, each defect's best at each charge that it held. A relaxation stops, often at its first step in the second functional, once it is predicted to gain under 4 meV more in the first or 8 meV in the second, and that gain is counted. One that runs out of steps may have up to 50 meV left. The size correction (after Kumagai and Oba) uses a static permittivity of 10.9 to 11.1 by axis.", "Aligned by the mean electrostatic potential, HSE06's valence-band top lies 0.36 eV below r²SCAN+rVV10's, and its conduction-band bottom 0.22 eV above r²SCAN+rVV10's, whose gap is 0.85 eV with the supercell's settings. These values leave out spin–orbit coupling, which narrows the ground state's gap by 0.04 eV. The chemical potentials are bounded by the crystal's competing phases, calculated in our DFT code with r²SCAN+rVV10 at 0 K. Any lower form of its own formula is ignored. These energies put the crystal 15 meV per atom above its competing phases of other formulas, which is within the functional's error, so it is taken as level with them, which narrows the chemical potentials' range or fixes them.", "p-type limit: 0.05 eV, counted from the valence-band top into the gap. With the Fermi level there, Sn on Be (2+) costs nothing. By HSE06's edges that is too near the edge to tell whether p-type doping is hindered. This is with chemical potentials, counted from the elements at 0 K, of −0.17 eV for Ag, −1.84 eV for Be, −1.24 eV for Sn and −0.05 eV for Se, in equilibrium with solid BeSe from the Materials Project, solid SnSe₂ from the Materials Project, solid Ag₈SnSe₆ from the Materials Project and solid AgSe₂ (structure by analogy). The limit depends on how stable solid AgSe₂ really is, for which only a predicted structure was used.", "In that growth, with the Fermi level at the valence-band top, the formation energies, in the order in which the donors would pin it, are −0.11 eV for Sn on Be (2+), 0.88 eV for Sn on Ag (3+), 0.32 eV for Be on Ag (+), 0.39 eV for interstitial Ag (+), 0.83 eV for Sn on Ag (2+, spin 1/2), 1.31 eV for interstitial Be (2+), 1.33 eV for Se on Be (2+), 0.79 eV for Sn on Be (+, spin 1/2), 1.71 eV for the Se vacancy (2+), 1.74 eV for interstitial Sn (2+), 1.01 eV for Se on Ag (+), 1.03 eV for Sn on Ag (+), 1.16 eV for Se on Be (+, spin 1/2), 1.40 eV for Ag on Se (+), 2.96 eV for Be on Se (2+), 1.65 eV for Se on Sn (+, spin 1/2), 1.99 eV for the Se vacancy (+, spin 1/2), 2.22 eV for interstitial Be (+, spin 1/2) and 2.82 eV for interstitial Sn (+, spin 1/2). Where a defect costs more at a greater charge, by these energies it never takes that charge with the Fermi level in the gap. Sn on Be (2+) has 4 Se at 2.54 Å, where Be had 4 Se at 2.23 Å.", "n-type limit: 0.39 eV, counted from the conduction-band bottom into the gap. With the Fermi level there, the Ag vacancy (−) costs nothing. This is with chemical potentials, counted from the elements at 0 K, of −0.10 eV for Ag, −1.70 eV for Be, −0.95 eV for Sn and −0.19 eV for Se, in equilibrium with solid BeSe from the Materials Project, solid SnSe₂ from the Materials Project, solid Ag₈SnSe₆ from the Materials Project and solid AgSnSe₂ from the Materials Project.", "In that growth, with the Fermi level at the conduction-band bottom, the formation energies, in the order in which the acceptors would pin it, are −0.39 eV for the Ag vacancy (−), −0.49 eV for the Be vacancy (2−), −0.07 eV for Be on Sn (2−), 0.09 eV for the Be vacancy (−, spin 1/2), 0.97 eV for Ag on Sn (3−), 0.74 eV for Ag on Sn (2−, spin 1/2), 2.33 eV for the Sn vacancy (4−), 1.92 eV for the Sn vacancy (3−, spin 1/2), 1.77 eV for the Se vacancy (2−), 0.95 eV for Be on Sn (−, spin 1/2), 2.92 eV for Ag on Se (3−), 2.42 eV for interstitial Se (2−), 2.75 eV for Ag on Se (2−, spin 1/2), 3.06 eV for Sn on Se (2−), 3.78 eV for Be on Se (2−), 2.18 eV for Ag on Se (−), 3.07 eV for Sn on Se (−, spin 1/2) and 4.15 eV for Be on Se (−, spin 1/2). Where a defect costs more at a greater charge, by these energies it never takes that charge with the Fermi level in the gap. For interstitial Se (3−) and Be on Se (4−) there is only a rough estimate from PBEsol, by which each would pin the Fermi level later. Around the Ag vacancy (−), its 4 nearest Se (at first 2.65 Å away) move about 0.2 Å inwards.", "Interstitial Sn (4+), interstitial Sn (3+), Se on Ag (3+), Se on Ag (2+), Se on Be (4+), Se on Be (3+), Se on Sn (2+), Ag on Se (3+), Ag on Se (2+), Be on Se (4+), Be on Se (+) and Be on Se (3+) are left out, since each doesn't hold that charge here, and takes electrons from the valence band or from distant atoms. The Se vacancy (−) and interstitial Se (−) are left out, since each doesn't hold that charge here, and gives electrons to the conduction band or to distant atoms. Whether a defect holds a charge was tested only in PBEsol or r²SCAN, so a state that is left out might be held with the Fermi level between r²SCAN's band edge and HSE06's. The p-type limit lies beyond r²SCAN's own band edge, so such a state could pin the Fermi level sooner. A hole or an electron in a wide orbital that is made of a band's own states is taken to move with that band's edge from r²SCAN to HSE06. The formation energies above include that change, which is 0.36 eV for the Se vacancy (+, spin 1/2), 0.36 eV for Se on Sn (+, spin 1/2), 0.22 eV for Ag on Se (2−, spin 1/2) and 0.36 eV for Be on Sn (−, spin 1/2)."]}, "run_times": {"this_property": ["Our DFT code, r²SCAN single point, 2 runs (8 atoms): 10 s (4×4×4 k-mesh) and 19 s (200 k-points) on 4 vCPUs (AMD EPYC).", "Our DFT code, r²SCAN single point with band energies, 3 runs (8 atoms): from 12 s (5×5×5 k-mesh, bands at 4 k-points) to 32 s (128 k-points, bands at 97 k-points) on 4 vCPUs (AMD EPYC), summing to 59 s.", "Our DFT code, HSE06 single point with band energies (8 atoms, 75 k-points, bands at 2 k-points): 68 s on 16 vCPUs (AMD EPYC).", "Our DFT code, r²SCAN DFPT Γ-point phonons, permittivity and Born charges with their ground state (8 atoms, 128 k-points, 9×9×9 k-mesh for the density and further k-points of its own for the field's response): 1.9 min on 16 vCPUs (AMD EPYC).", "pydefect, finite-size charge corrections, 110 runs: 2 to 3 s each on 4 vCPUs, summing to 3.9 min.", "Its runs, timed or not, include those on the perfect crystal, and any on an element, but not those behind its hull of competing phases."]}}